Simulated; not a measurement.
{"formula": "Ag3Co(CN)6", "space_group": "P-31m", "property": "surface energy and band edges", "of": {"face": "(2 0 -2 1)", "terminations": ["N, with C (out of CN) at 0.96 Å, 2 Ag (out of 3 Ag) at 1.22 Å, N (out of CN) at 1.42 Å, CN at 1.82 Å, C at 2.15 Å, Co at 2.56 Å, N at 2.69 Å, C at 2.98 Å, CN at 3.31 Å, CN at 3.68 Å, 2 Ag (out of 3 Ag) at 3.91 Å and CN at 4.14 Å beneath it as cut", "Ag (out of 3 Ag), with N at 1.47 Å, C (out of CN) at 2.43 Å, Ag (out of 3 Ag) at 2.69 Å, N (out of CN) at 2.88 Å, CN at 3.29 Å, C at 3.62 Å and Co at 4.03 Å beneath it as cut"]}, "method": {"name": "r²SCAN on a slab", "program": "dft"}, "notes": ["The cut isn't flat, but goes round some atoms.", "The cut breaks 4.7 Ag–N (2.03 Å) bonds per nm², for the two new faces together.", "The slab's two sides differ, so its energy and stress are their means, and any pair of numbers is in the order of the terminations.", "The slab is bare and stoichiometric. A learned potential (PET-OMat) chose its cut.", "The remaining notes are on the crystal's structure and ground state.", "The gap in r²SCAN is typically 20 to 30% too narrow, by our tests."], "caution": "Some of these results are doubtful; see the notes after them.", "structure": {"cell": {"a": 6.658, "c": 7.411}, "sites": [["Ag", "3f", 0.5, 0, 0], ["Co", "1b", 0, 0, 0.5], ["C", "6k", 0.2218, 0, 0.3462], ["N", "6k", 0.3455, 0, 0.2366]], "relaxed_in": "r²SCAN", "starting_structure": "a calculated one from the Materials Project", "slab": {"atoms": 96, "thickness_A": 16.1, "surface_cell": {"a": 6.66, "b": 16.25, "gamma": 78.2}}}, "values": {"mean_surface_energy_J_per_m2": null, "ionisation_energy_eV": null, "electron_affinity_eV": null}, "ground_state": {"method": "r²SCAN", "program": "dft", "energy_above_hull_meV_per_atom": 370, "magnetic_order": "none"}, "notes_on_the_results": {"notes": ["As cut, the slab has an electric field inside, from a polar cut or from charge that passes between its sides, and it wasn't relaxed. Another termination of this face needn't have one. Such a field tilts a slab's levels, and makes its energy depend on its thickness. So its figures are unreliable, and none is given as a value.", "The remaining notes are on the crystal's structure and ground state.", "The crystal's relaxation moved far from the starting structure."], "on_the_method": {"known_error": "None applies, since it gives no value."}}, "run_times": {"this_property": ["The learned potential PET-OMat, first guess at the structure, which DFT may not use (16 atoms): 10 s on 4 vCPUs (Intel Xeon).", "The learned potential PET-OMat, screening and relaxations of candidate slabs, 4 runs (at most 128 atoms): from 3.5 min (1 face) to 13 min (12 faces) on 16 vCPUs, summing to 27 min.", "r²SCAN relaxation in a fixed cell, 6 runs (cell with vacuum): from 22 s (32 atoms, 9 k-points, 7 steps) to 90 s (64 atoms, 6 k-points, 10 steps) on 16 vCPUs, summing to 6.6 min.", "r²SCAN single point, 20 runs: from 10 s (32 atoms, 32 k-points) to 6.9 min (80 atoms, 54 k-points, cell with vacuum) on 16 vCPUs, summing to 36 min.", "r²SCAN single point, 4 runs: from 17 s (16 atoms, 60 k-points) to 22 s (16 atoms, 72 k-points) on 4 vCPUs (Intel Xeon), summing to 75 s.", "r²SCAN single point with band energies, 3 runs (cell with vacuum): from 82 s (48 atoms, 12 k-points, bands at 20 k-points) to 2.2 min (96 atoms, 8 k-points, bands at 17 k-points) on 16 vCPUs (AMD EPYC), summing to 5.4 min.", "r²SCAN single point with band energies, 2 runs (16 atoms, bands at 1 k-point): 8 s (3×3×3 k-mesh) and 10 s (48 k-points) on 4 vCPUs (Intel Xeon).", "HSE06 single point with band energies (16 atoms, 3×3×3 k-mesh, bands at 2 k-points): 14 s on 16 vCPUs (AMD EPYC).", "HSE06 single point, 3 runs (4 k-points, cell with vacuum): from 19 s (32 atoms) to 3.3 min (64 atoms) on 16 vCPUs, summing to 5.5 min.", "Together these used 22 vCPU-hours.", "These runs were for 6 cuts of its faces together."]}}